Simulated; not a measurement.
{"formula": "NaTlB2Cl8", "space_group": "R-3", "property": "refractive index and optical absorption", "method": {"name": "r²SCAN with spin–orbit coupling, by independent particles, with the shift that would give HSE06's gap without the coupling, and without excitons, local fields or phonons", "program": "dft", "known_error": "In our tests it missed 15 measured gaps of compounds of Tl, Pb or Bi by 0.4 eV on average, mostly too low, and eight refractive indices were 4% too high."}, "notes": ["Each transition is smeared by 0.1 eV, which limits how well an onset is placed.", "In our tests on five halides of Tl or Pb, HSE06's gap with the coupling was 0.4 to 1.0 eV narrower than the measured one.", "The remaining notes are on the crystal's structure and ground state.", "Without spin–orbit coupling, the gap in r²SCAN+rVV10 of a halide of Tl or Pb is typically about 10% too narrow.", "With spin–orbit coupling a gap in r²SCAN+rVV10 is usually too narrow, so it needn't be nearer the real one than the gap without."], "values": {"refractive_index_at_long_wavelengths": 1.79, "electronic_permittivity": 3.2, "refractive_index_at_589_nm": 1.82, "refractive_index_at_589_nm_by_polarisation": {"across c": 1.82, "along c": 1.81}, "birefringence_at_long_wavelengths": 0.008, "birefringence_at_589_nm": 0.009, "abbe_number": 39, "onset_of_direct_absorption_at_1_per_μm_eV": 5.98, "onset_above_band_gap_eV": 0.12, "onset_of_direct_absorption_at_10_per_μm_eV": 5.98, "direct_absorption_at_589_nm_per_μm": 0, "efficiency_of_an_ideal_solar_cell_0.5_μm_thick_by_direct_absorption_percent": 0.0}, "structure": {"cell": {"a": 6.024, "c": 26.328}, "sites": [["Na", "3a", 0, 0, 0], ["Tl", "3b", 0, 0, 0.5], ["B", "6c", 0, 0, 0.2462], ["Cl", "6c", 0, 0, 0.176], ["Cl", "18f", 0.0266, 0.3045, 0.2696]], "relaxed_in": "r²SCAN+rVV10", "starting_structure": "a calculated one from the Alexandria database"}, "ground_state": {"method": "r²SCAN+rVV10", "program": "dft", "energy_above_hull_meV_per_atom": 0, "magnetic_order": "none"}, "notes_on_the_results": {"notes": ["Every transition is moved up by 0.71 eV, which without the coupling would make the least direct gap 6.66 eV, as in HSE06. The coupling narrows r²SCAN's least direct gap by 0.68 eV, to 5.28 eV, which the shift makes 5.98 eV. It narrows r²SCAN's band gap by 0.71 eV, and the same change turns the 6.57 eV in HSE06 into 5.86 eV.", "Up to 13 eV, the mean ε₂, smoothed by 0.1 eV, has peaks of 2.5 at 6.1 eV, 4.9 at 9.2 eV and 6.2 at 12.0 eV.", "Without the coupling, by the same functional and shift, absorption would reach 1 per μm at 6.66 eV, which is 0.09 eV above its band gap of 6.57 eV; the index at 589 nm would be 1.81; the Abbe number would be 41.7; a film's efficiency would be 0.0%."]}, "run_times": {"this_property": ["r²SCAN single point, 2 runs (12 atoms): 3 s (32 k-points) and 6 s (196 k-points) on 4 vCPUs (AMD EPYC).", "r²SCAN single point with band energies, 3 runs (12 atoms, 32 k-points): from 5 s (bands at 30 k-points) to 8 s (bands at 51 k-points) on 4 vCPUs (AMD EPYC), summing to 19 s.", "HSE06 single point with band energies (12 atoms, 25 k-points, bands at 7 k-points): 19 s on 16 vCPUs (Intel Xeon).", "r²SCAN+SOC single point with band energies (12 atoms, 32 k-points, with a search for the band edges over many further k-points): 8 s on 16 vCPUs (Intel Xeon).", "r²SCAN+SOC single point with independent-particle optics (12 atoms, 81 k-points, 2,187-point k-mesh for the optics, 196 bands): 8.6 min on 16 vCPUs (Intel Xeon).", "r²SCAN single point with independent-particle optics (12 atoms, 81 k-points, 2,187-point k-mesh for the optics, 98 bands): 57 s on 16 vCPUs (Intel Xeon).", "r²SCAN single point with independent-particle optics (12 atoms, 81 k-points, 98 bands, k·p interpolation between the k-points): 46 s on 4 vCPUs (AMD EPYC).", "Together these used 2.8 vCPU-hours."]}}